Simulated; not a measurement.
{"formula": "Ag2CrO2", "space_group": "P-3m1", "property": "magnetocrystalline anisotropy and orbital moments", "method": {"name": "r²SCAN with spin–orbit coupling, by second variation with a local stand-in for r²SCAN's exchange–correlation kernel in the spins' response", "program": "dft", "known_error": "On 20 ferromagnetic metals in our tests, given their measured structures and orders, it had the measured easy direction for 15 and the anisotropy constant within a factor of two for 10, but another order can reverse its sign."}, "notes": ["The finest k-mesh has 6,760 points, with 49 empty bands and a smearing of 0.1 eV.", "The remaining notes are on the crystal's structure and ground state.", "r²SCAN+U can choose the wrong magnetic order, or give one to a crystal that really has none."], "caution": "The crystal's structure or ground state is in some doubt; see the notes after the results.", "values": {"anisotropy_constant_MJ_per_m3": null}, "structure": {"cell": {"a": 2.952, "c": 8.665}, "sites": [["Ag", "2d", "1/3", "2/3", 0.3692], ["Cr", "1a", 0, 0, 0], ["O", "2d", "1/3", "2/3", 0.1154]], "relaxed_in": "r²SCAN+U (U = 1 eV on Cr)", "starting_structure": "a calculated one from the Materials Cloud three-dimensional crystals database, as copied in the data set Massive Atomic Diversity"}, "ground_state": {"method": "r²SCAN+U", "program": "dft", "energy_above_hull_meV_per_atom": 21, "magnetic_order": "ferromagnetic"}, "notes_on_the_results": {"notes": ["None of the figures below is given as a value, since it is an oxide or a halide that comes out as a metal, which is often false and then spoils the anisotropy.", "Spin–orbit coupling is added to the collinear state by second variation. In r²SCAN the spin moments within atomic spheres are Cr 2.33 μB. This calculation leaves out the U, so its moments and gap differ from the ground state's. The net spin moment gives μ₀M = 0.50 T.", "The spins come out lying in the plane at right angles to c. Along c they cost 0.056 meV per magnetic atom more, so K = −0.138 MJ/m³, to within about 0.011 from the k-points and their smearing.", "Orbital moments within atomic spheres, in second variation, with the spins along c and then along a, and positive where parallel to the atom's spin: Cr −0.026 and −0.029 μB.", "The remaining notes are on the crystal's structure and ground state.", "The crystal comes out as a metal with its U, which suits insulators: a U favours moments, and an order of charges or orbitals that would open a gap can be missed."]}, "run_times": {"this_property": ["r²SCAN single point with force-theorem magnetic anisotropy (5 atoms, 845 k-points, spin-polarised): 31 s on 4 vCPUs (AMD EPYC).", "r²SCAN single point with force-theorem magnetic anisotropy (5 atoms, 845 k-points, 6,760-point k-mesh for the non-self-consistent bands, spin-polarised): 35 s on 16 vCPUs (AMD EPYC).", "pymatgen, Ewald sums of magnetic dipoles: 1 s on 4 vCPUs (AMD EPYC).", "Together these used 11 vCPU-minutes."]}}